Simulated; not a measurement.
{"formula": "TiAl3", "space_group": "I4/mmm", "property": "optical response and colour of a metal", "method": {"name": "r²SCAN", "program": "dft", "known_error": "In our tests on 21 metals, its reflectance near 633 nm missed the measured one by 4 percentage points in the median, but by 19 to 28 in copper, TiN and AuAl₂, and in an earlier test by 38 in VN."}, "notes": ["The spectrum is that of independent particles, without local fields or spin–orbit coupling. The free electrons' damping isn't calculated, but taken as 0.1 eV. The transitions between bands are smeared by 0.1 eV, and their lifetimes, which would smooth peaks and dips, are left out.", "A reflectance is a flat surface's at normal incidence, and the colour is that of its mirror reflection in daylight. They and ε are means over polarisations. The film is free-standing and has that mean ε, and the sunlight is AM1.5G. The sphere is far smaller than the wavelength, and a value for a range is a mean over photon energy.", "The lowest plasmon is taken as the first energy at which ε₁ rises through zero with an ε₂ under 2, or under 5 if that zero is sharp. The strongest peak of energy loss can lie far higher. Over 8 eV ε₁ often grazes zero, so the plasmon can be many eV wide, and another zero could have counted. Its energy hasn't been tested against measurement.", "The remaining notes are on the crystal's structure and ground state.", "A crystal with this formula and space group has been made, but this one began from another, predicted structure, and needn't have the same arrangement of atoms."], "structure": {"cell": {"a": 3.876, "c": 16.557}, "sites": [["Ti", "4e", 0, 0, 0.1192], ["Al", "4c", 0, 0.5, 0], ["Al", "4d", 0, 0.5, 0.25], ["Al", "4e", 0, 0, 0.375]], "relaxed_in": "r²SCAN", "starting_structure": "a calculated one from the Alexandria database"}, "values": {"unscreened_plasma_energy_of_free_electrons_eV": 3.94, "least_unscreened_plasma_energy_over_polarisations_eV": 3.13, "polarisation_of_plasmon_and_onset": "across c", "lowest_plasmon_eV": 16.67, "interband_onset_eV": null, "reflectance_percent": {"450 nm": 51, "550 nm": 58, "633 nm": 58, "650 nm": 58}, "permittivity_at_633_nm": {"ε1": 4.0, "ε2": 29}, "interband_ε2": {"0.5 eV": 20, "0.75 eV": 27, "1 eV": 32, "1.25 eV": 26, "1.5 eV": 29, "2 eV": 28, "3 eV": 18, "5 eV": 17}, "colour_CIELAB": {"L*": 81, "a*": -3, "b*": 6, "C*": 6}, "sunlight_absorbed_by_an_opaque_piece_percent": 44, "daylight_through_a_10_nm_film_percent": 16, "width_of_hyperbolic_range_eV": 0.0, "absorption_of_a_small_sphere_in_water_um2_per_um3": {"400 to 700 nm": 12, "700 to 1350 nm": 3.7}, "mean_interband_ε2_from_800_to_2500_nm": 27}, "ground_state": {"method": "r²SCAN", "program": "dft", "energy_above_hull_meV_per_atom": 0, "magnetic_order": "none"}, "notes_on_the_results": {"notes": ["The free electrons' plasma energy is 3.94 eV (4.3 across c and 3.1 along c). The plasmon is given for light polarised across c, where the crystal conducts best. That polarisation's ε₁ first rises through zero at 0.71 eV, but with an ε₂ of 21 that is too damped to count as a plasmon. The lowest zero that is sharp, or has little loss, is the plasmon at 16.67 eV.", "Up to 8 eV, the mean ε₂ of the transitions between bands has local peaks of 32 at 1.0 eV, 33 at 1.7 eV and 20 at 4.4 eV. For light polarised across c, the ε₂ of the transitions between bands is already over 1 at 0.3 eV, the lowest energy that is looked at, so no onset is given. A clear window, in which it stays under 1 just above the plasmon, is looked for only where the plasmon lies under 5 eV.", "At 633 nm, by axis, ε is 8.0 + 28i across c and −4.0 + 33i along c. Depending on the polarisation, it reflects 55% across c and 63% along c, a contrast of 8 points.", "The absorption of a small sphere of it in water has no strong, clear peak between 0.5 and 5 eV, but rises to 31 μm² per μm³ by 5 eV. The sphere's plasmon needs ε₁ near −3.5 and a small ε₂.", "From 1.82 eV to 2.34 eV, ε₁ is negative for one polarisation and positive for another, and that is the widest of several such stretches. But to count as hyperbolic it has to be larger in size than ε₂ in both, and no such range is 0.05 eV wide. Within that stretch it comes nearest at 2.04 eV, where ε is 8.2 + 27i across c and −4.6 + 29i along c."]}, "run_times": {"this_property": ["r²SCAN single point with independent-particle optics (8 atoms, 512 k-points, 49 empty bands): 3.0 min on 4 vCPUs (AMD EPYC)."]}}